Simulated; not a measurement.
{"formula": "Cu3Hf3S8", "space_group": "R-3m", "property": "Bader charges", "method": {"name": "r²SCAN, with Bader's analysis of the density", "program": "our DFT code", "known_error": "In our tests on over 100 crystals, our DFT code's and VASP's mean charges of an element differed by 0.01 e in the median, and by about 0.3 e at most, in perchlorates, where our DFT code's match a calculation with all the electrons."}, "notes": ["Sites are numbered by element in the order of the structure's list, and are given only where an element's atoms differ by 0.05 e or more.", "A Bader charge is not an oxidation state: in a salt it's usually smaller, and in an alloy it also counts how the atoms share the space.", "Our own script averages the atoms' charges, and gives any maximum of the density on a bond between two like atoms of a non-metal or metalloid to those atoms.", "Electrons between the atoms, as in an electride, count as an atom's unless the density has a maximum there.", "The values leave out spin–orbit coupling.", "The remaining notes are on the crystal's structure and ground state.", "r²SCAN can give a metal moments that are too large, or that the real one lacks, and can choose the wrong order."], "structure": {"cell": {"a": 7.304, "c": 17.658}, "sites": [["Cu", "3a", 0, 0, 0], ["Cu", "6c", 0, 0, 0.3824], ["Hf", "9d", 0.5, 0, 0.5], ["S", "6c", 0, 0, 0.2492], ["S", "18h", 0.1601, 0.8399, 0.084]], "relaxed_in": "r²SCAN", "starting_structure": "a calculated one from the Alexandria database"}, "values": {"mean_charges_e": {"Cu": 0.67, "Hf": 2.23, "S": -1.09}, "charges_of_unlike_sites_e": {"Cu1": 0.74, "Cu2": 0.63, "S1": -1.16, "S2": -1.06}, "mean_basin_volumes_Å3": {"Cu": 13.1, "Hf": 12.2, "S": 24.5}}, "ground_state": {"method": "r²SCAN", "program": "our DFT code", "energy_above_hull_meV_per_atom": 23, "magnetic_order": "antiferromagnetic"}, "run_times": {"this_property": ["Our DFT code, r²SCAN single point with Bader charges (28 atoms, 200 k-points, spin-polarised): 59 s on 16 vCPUs (AMD EPYC)."]}}